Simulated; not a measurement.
{"title": "Cl* + H* → HCl(g), at two top atoms that face each other across a trough (Ga–Cl and As–H) on GaAs(110)", "sort": "recombinative desorption", "process": "epitaxy on GaAs from the vapour, or its doping, pretreatment or contamination", "equation": "Cl* + H* → HCl(g)", "surface": "GaAs(110): unreconstructed, and the face of cleavage rather than the usual one of growth. It is clean but for the reacting site. The site is two top atoms that face each other across a trough (Ga and As), of which the first bears Cl and the second H. In the equation, * marks a group on the surface.", "series": [{"series": "recombinative desorption, as the reaction changes (crystal: GaAs; face: (110); cover of the other sites: none; site: two top atoms that face each other across a trough)", "what_changes": "the reaction", "here": "Cl* + H* → HCl(g), at two top atoms that face each other across a trough (Ga–Cl and As–H)"}, {"series": "recombinative desorption, as the site changes (reaction: Cl* + H* → HCl(g); crystal: GaAs; face: (110); cover of the other sites: none)", "what_changes": "the site", "here": "at two top atoms that face each other across a trough (Ga–Cl and As–H)"}, {"series": "recombinative desorption, as the crystal changes (reaction: Cl* + H* → HCl(g); face: (110); cover of the other sites: none; site: two top atoms that face each other across a trough)", "what_changes": "the crystal", "here": "GaAs, at two top atoms that face each other across a trough (Ga–Cl and As–H)"}], "method": {"slab": "The slab has 5 atomic layers, and was built at the bulk's r²SCAN+rVV10 lattice constants. Its lowest layer is held, as is the underside's ending of H. The top's reconstruction and cover were chosen, and weren't tested against others. For this record DFT relaxed all but the 24 held atoms of the slab's 74 (Ga₃₀As₃₀H₁₃Cl), in a periodic cell of 11.98 by 11.30 Å at 90° (1.35 nm²) that is 25 Å high.", "dft": "Plane-wave PAW DFT in our DFT code, with a cutoff of 510 eV (around which the plane waves fade out), a 2×2 mesh of k-points shifted from Γ by 0.5 and 0.5 of a step, Gaussian smearing of 0.02 eV and a dipole correction. Each gas is one molecule in a box, at the same cutoff. Structures were converged on r²SCAN+rVV10's own forces, to 0.03 eV/Å unless a doubt says otherwise, by our optimiser, in which a learned potential only chooses the next point. Each energy is then a single point with a search for lower electronic states, magnetic ones included. The values in HSE06-D3(BJ), rev-vdW-DF2, RPBE and ωB97M-V are such single points on r²SCAN+rVV10's structures, and not those methods' own minima or saddles. RPBE has no dispersion term, so can put a state that dispersion binds, as it does a large adsorbed molecule, far too high.", "search": "Paths were searched with the potential PET-MAD (PET-MAD-S 1.6, learned from r²SCAN without spin), with D3(BJ) added. From 1 choice of reacting atoms it relaxed 283 poses with the bonds half made, tried to climb from 1 of them to saddles, and drove the bonds from 30 other starts, and found 31 paths, repeats included. One of the lowest paths was then tried in DFT. A path, or another reaction altogether, may exist.", "zero_point_terms": "They are harmonic, from the vibrations of 10 atoms at and around the reacting bonds, with all the others held. Each is for r²SCAN+rVV10's own states, and needn't suit a method whose value is between others.", "warnings": "The optimiser's points go through the program's interface for dynamics, which can warn of a trajectory's energy whenever the search jumps to an unrelated structure. A real change of electronic state at a given structure shows against its single point, and is then listed as a doubt."}, "known_errors": ["This sort of step missed our check against measurements. Against 6 measured barriers to the desorption of H₂ from Si, Ge and diamond, and of HCl and HBr from Ge, with zero-point terms added and the lowest of our mechanisms for each, r²SCAN+rVV10 was off by 0.33 eV on average (15% of their mean size), and too high in 4. On the same structures the error was 0.34 eV (15%) in HSE06-D3(BJ), 0.43 eV (19%) in rev-vdW-DF2, 0.49 eV (21%) in RPBE. Of 8 differences over 0.3 eV between those cases, r²SCAN+rVV10 had the right sign in 8, and was off by 0.63 eV (39%) on average. Most of the references rest on desorption peaks with an assumed prefactor, and are uncertain by about 15%. The largest misses, on diamond, are each for one mechanism. ", "In 94 random steps of this kind, a second search with two to four times the tries found a path more than 0.1 eV lower, or one with no barrier, in 6, where barriers averaged 1.0 eV. Six slower ones hadn't ended, and neither search can find a mechanism that wasn't among its routes.", "On our structures, mostly of non-metals, VASP's single points repeated 133 of r²SCAN+rVV10's barriers to 0.008 eV on average (1% of their mean size), and 159 reaction energies to 0.012 eV (1%). A finer k-mesh moved such values by under 0.01 eV on average (under 1%), and by 0.17 eV at most.", "Energies are electronic ones, extrapolated to no smearing, with no zero-point, thermal or entropy terms and no spin–orbit coupling. They hold for this slab and coverage, and the slab's size wasn't varied for this case."], "reacting_bonds": {"where_the_product's_search_began": "the two groups join and leave", "bonds_to_form": ["Cl74–H73"], "bonds_to_break": ["As8–H73"], "bonds_free_to_break_or_stay": ["Ga5–Cl74"]}, "outcome": "No path for this step was found, so the barrier is unknown. One search ended thus: “It reacted in another way first.” The product is the lowest that a separate search with the potential found, relaxed by DFT.", "values": [{"quantity": "barrier", "definition": "No path was found.", "eV": null}, {"quantity": "reaction energy", "definition": "The energy of the products apart less that of the surface before the step. It's negative where the step releases energy. The surface after is the lowest of 2 relaxed forms.", "eV": {"r²SCAN+rVV10": 1.09, "HSE06-D3(BJ)": 1.11, "rev-vdW-DF2": 0.93, "RPBE": 0.52, "ωB97M-V": 1.07}, "agreement": "The slab's 4 methods with dispersion agree on the sign, and span 0.18 eV, or 17% of r²SCAN+rVV10's value. RPBE, without dispersion, has the same sign as r²SCAN+rVV10.", "zero_point_term_to_add_eV": {"r²SCAN+rVV10": -0.05}}], "states": {"about": "All of these are r²SCAN+rVV10's, unless a key names another method. An atom's number is its place in the cell, and a bonded neighbour is any atom within about 1.3 times the sum of the covalent radii, which at a saddle can be a mere contact. Energies count from the surface before the step, with any arriving gas far away. Stiff vibrations are the harmonic ones above 1300 cm⁻¹, of the atoms around the reacting bonds alone. A slab's gap and edges are those of the whole thin slab at its k-points, surface states and underside included, so they aren't the material's own. Those points omit Γ, so they can overstate even the slab's gap, and serve only to compare states. Where a molecule has no bound empty level, its LUMO is a state of its box. The dipole is the whole cell's, and is positive where its positive end is on top.", "in_order": [{"state": "the surface before the step", "is": "a minimum", "energy_eV": 0.0, "lengths_Å": {"Cl74–H73": 2.88, "As8–H73": 1.51, "Ga5–Cl74": 2.22}, "stiff_vibrations_per_cm": [2214], "bonded_neighbours_Å": {"Ga5": "Cl74 2.22, As2 2.47, As3 2.47, As17 2.47", "As8": "H73 1.51, Ga10 2.45, Ga11 2.46, Ga20 2.50", "H73": "As8 1.51", "Cl74": "Ga5 2.22"}, "bader_charges_e": {"Ga5": 0.95, "As8": -0.33, "H73": -0.15, "Cl74": -0.66}, "gap_eV": {"r²SCAN+rVV10": 1.73, "HSE06-D3(BJ)": 2.13}, "band_edges_from_the_vacuum_eV": {"r²SCAN+rVV10": {"highest_filled": -5.72, "lowest_empty": -3.99}, "HSE06-D3(BJ)": {"highest_filled": -5.91, "lowest_empty": -3.78}}, "dipole_e_Å": -0.33}, {"state": "the surface after the step", "is": "a minimum", "bonded_neighbours_Å": {"Ga5": "As17 2.41, As2 2.42, As3 2.42", "As8": "Ga11 2.42, Ga10 2.42, Ga20 2.47"}, "bader_charges_e": {"Ga5": 0.68, "As8": -0.63}, "gap_eV": {"r²SCAN+rVV10": 1.73, "HSE06-D3(BJ)": 2.12}, "band_edges_from_the_vacuum_eV": {"r²SCAN+rVV10": {"highest_filled": -5.48, "lowest_empty": -3.75}, "HSE06-D3(BJ)": {"highest_filled": -5.66, "lowest_empty": -3.54}}, "dipole_e_Å": -0.12}, {"state": "the leaving gas", "is": "a molecule of HCl", "lengths_Å": {"Cl74–H73": 1.28}, "stiff_vibrations_per_cm": [2974], "bonded_neighbours_Å": {"H73": "Cl74 1.28", "Cl74": "H73 1.28"}, "bader_charges_e": {"H73": 0.29, "Cl74": -0.29}, "homo_lumo_gap_eV": {"r²SCAN+rVV10": 7.77, "HSE06-D3(BJ)": 8.29}}]}, "structures": {"about": "Positions in Å of the reacting groups and the atoms that hold them, with the vacuum along +z. The slab is periodic in its plane, so two bonded atoms may be printed a cell apart. The minima and saddles are r²SCAN+rVV10's.", "the surface before the step": "As2 4.00 1.12 15.52; As3 7.96 1.15 15.52; Ga5 5.96 2.58 15.25; As8 4.00 7.08 15.12; Ga10 1.79 8.11 14.80; Ga11 6.22 8.10 14.82; As17 6.01 4.10 13.29; Ga20 4.03 5.49 13.19; H73 4.02 6.13 16.28; Cl74 5.86 4.03 16.94", "the surface after the step": "As2 3.99 1.15 15.49; As3 7.99 1.15 15.49; Ga5 5.99 2.34 14.82; As8 3.99 6.80 15.49; Ga10 2.00 7.99 14.82; Ga11 5.99 7.99 14.82; As17 5.99 4.17 13.25; Ga20 3.99 5.59 13.33"}, "run_times": ["relaxations with the learned potential PET-MAD and D3(BJ) (74 atoms): 33 s on 8 vCPUs (Intel Xeon).", "search for the step's paths with the learned potential PET-MAD and D3(BJ), 2 runs (74 atoms): 271 to 605 s each on 16 vCPUs (AMD EPYC).", "r²SCAN+rVV10 relaxation in our DFT code, with the learned potential PET-MAD choosing the steps, 3 runs (72 to 74 atoms): 65 to 77 s each on 16 vCPUs (AMD EPYC, Intel Xeon).", "r²SCAN+rVV10 single point in our DFT code, with a search for lower electronic states, 4 runs (72 to 74 atoms): 103 to 234 s each on 16 vCPUs (AMD EPYC, Intel Xeon).", "r²SCAN+rVV10 search for saddles and their ends in our DFT code, with the learned potential PET-MAD choosing the steps, 2 runs (74 atoms): 1,406 to 1,914 s each on 16 vCPUs (Intel Xeon).", "search for the lowest product with the learned potential PET-MAD and D3(BJ) (74 atoms): 76 s on 16 vCPUs (AMD EPYC).", "r²SCAN+rVV10 relaxation of a molecule in our DFT code, with the learned potential PET-MAD choosing the steps (2 atoms): 39 s on 8 vCPUs (Intel Xeon).", "r²SCAN+rVV10 single point of a molecule in our DFT code, with a search for lower electronic states (2 atoms): 44 s on 8 vCPUs (Intel Xeon).", "rev-vdW-DF2 single point of a molecule in our DFT code, with a search for lower electronic states (2 atoms): 31 s on 8 vCPUs (Intel Xeon).", "RPBE single point of a molecule in our DFT code, with a search for lower electronic states (2 atoms): 7 s on 8 vCPUs (AMD EPYC 9755).", "HSE06-D3(BJ) single point of a molecule in our DFT code, with a search for lower electronic states (2 atoms): 17 s on 8 vCPUs (AMD EPYC 9755).", "ωB97M-V single point of a molecule in our DFT code, with a search for lower electronic states (2 atoms): 83 s on 8 vCPUs (Intel Xeon).", "rev-vdW-DF2 single point in our DFT code, with a search for lower electronic states, 2 runs (72 to 74 atoms): 81 to 149 s each on 16 vCPUs (AMD EPYC, AMD EPYC 9755).", "RPBE single point in our DFT code, with a search for lower electronic states, 2 runs (72 to 74 atoms): 52 to 129 s each on 16 vCPUs (AMD EPYC, Intel Xeon).", "HSE06-D3(BJ) single point in our DFT code, with a search for lower electronic states (74 atoms): 35 s on one H100.", "ωB97M-V single point in our DFT code, with a search for lower electronic states (74 atoms): 2,166 s on 16 vCPUs (AMD EPYC).", "HSE06-D3(BJ) single point in our DFT code, with a search for lower electronic states (72 atoms): 22 s on one H200.", "ωB97M-V single point in our DFT code, with a search for lower electronic states (72 atoms): 61 s on one H200.", "r²SCAN+rVV10 force constants by finite differences in our DFT code, 2 runs (72 to 74 atoms): 996 to 1,623 s each on 16 vCPUs (Intel Xeon).", "r²SCAN+rVV10 force constants by finite differences in our DFT code (2 atoms): 74 s on 8 vCPUs (Intel Xeon)."]}